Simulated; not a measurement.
{"formula": "BiFeO3", "space_group": "R3m", "property": "relaxed structure and formation energy", "method": {"name": "r²SCAN+U (U = 2.5 eV on Fe)", "program": "dft", "known_error": "On oxides and halides with a U in our tests, it missed measured formation enthalpies by 0.03 eV per atom and volumes by 1% on average. Its competing phases and elements may have used one too. Put on one zero, their energies agreed within 0.13 meV per atom in nine of ten, but about one magnetic run in fifty ended in another state."}, "notes": ["A learned potential took the relaxation's first steps, and DFT finished it. No distortion of lower symmetry was looked for, except any that an order of spins or orbitals brings, so the crystal may be unstable against one.", "The values with spin–orbit coupling rest on a further run, with no atom moved and the spins started along c. All the others leave it out. In our tests on four compounds of Pb, formation energies lay 0.12 eV per atom below measured enthalpies on average without the coupling, and 0.03 below with it.", "The hull is built from a list of measured and predicted phases of these elements, in the same method. Most of those were relaxed by a learned potential and then loosely by DFT, which in a few left the potential's cell as it was.", "The energies of the metals with a U, and of O₂, F₂ and Cl₂, each have a shift that is fitted to measured formation enthalpies.", "The formation energy is relative to rhombohedral Bi, Fe's fitted energy and O₂'s fitted energy.", "A real form can lie above another if it is made at high pressure or temperature. DFT can also misrank two forms, as r²SCAN puts rutile above anatase, and hcp Co above bcc.", "Its gap is called direct or indirect in the zone of the magnetic cell, which is twice as large as the crystal's primitive cell and folds its bands.", "In our tests on oxides, the gap in r²SCAN with a U missed measured ones by 0.5 eV on average, and was about as often too wide as too narrow.", "r²SCAN+U can choose the wrong magnetic order, or give one to a crystal that really has none."], "values": {"formation_energy_eV_per_atom": -1.514, "energy_above_hull_meV_per_atom": 23, "band_gap_eV": 2.69, "gap_is_direct": true, "least_direct_gap_eV": 2.69, "density_g_per_cm3": 7.99, "volume_Å3_per_atom": 13.0, "magnetic_order": "antiferromagnetic", "kind_of_order_is_decided_in_this_method": true, "net_moment_μB_per_formula_unit": 0.0, "formation_energy_with_spin_orbit_eV_per_atom": -1.429, "band_gap_with_spin_orbit_eV": 2.6, "dimensions_of_bonding": 3, "is_polar": true, "nearest_neighbours_Å": {"Fe–O": 1.94, "Bi–O": 2.18}, "neighbours": {"Bi": "9 O (3 at 2.18 and 6 at 2.93 Å) [distorted BiO₃ trigonal pyramid]", "Fe": "6 O (3 at 1.94 and 3 at 2.12 Å) [FeO₆ octahedron, angles 77 to 100°]", "O": "2 Fe at 1.94 and 2.12 Å and 3 Bi (1 at 2.18 and 2 at 2.93 Å)"}, "shortest_distances_of_other_pairs_Å": {"Bi–Fe": 3.02}, "lowest_mixture_of_other_formulas": [{"formula": "Bi2O3", "space_group": "P2_1/c", "share_of_atoms": 0.5, "formation_energy_eV_per_atom": -1.373, "structure_is_from": "the Materials Project"}, {"formula": "Fe2O3", "space_group": "R-3c", "share_of_atoms": 0.5, "formation_energy_eV_per_atom": -1.703, "structure_is_from": "the Materials Project"}], "energy_above_that_mixture_meV_per_atom": 23}, "measured": ["Measured on FeBiO3 (perovskite, R3c): density 8.331 g/cm³ (from unit-cell volume).", "Measured on BiFeO3 (R3c): density 8.37 g/cm³.", "Measured on BiFeO3 (R3c): density 8.39 g/cm³ (polycrystal, X-ray).", "Measured on BiFeO3 (perovskite): saturation moment per atom 0.01 μB (in a saturating field, 5 K, weak ferromagnetism of canted antiferromagnet, epitaxial film, SQUID magnetometry).", "Measured on FeBiO3 (R3c): volume 12.47 Å³/atom (295 K, diffraction).", "Measured on FeBiO3 (R3c): volume 12.40 Å³/atom (10 K, diffraction)."], "structure": {"cell": {"a": 5.625, "c": 7.113}, "sites": [["Bi", "3a", 0, 0, 0], ["Fe", "3a", 0, 0, 0.4245], ["O", "9b", 0.1575, 0.8425, 0.2181]], "relaxed_in": "r²SCAN+U (U = 2.5 eV on Fe)", "before_relaxation": {"source": "a calculated one from the Materials Project", "space_group": "R3m", "cell": {"a": 5.662, "c": 7.22}, "sites": [["Bi", "3a", 0, 0, 0], ["Fe", "3a", 0, 0, 0.4216], ["O", "9b", 0.1583, 0.8417, 0.2199]]}}, "notes_on_the_results": {"notes": ["Through its 9 O, Bi shares faces with 4 Fe, edges with 6 Bi and 3 Fe, and corners with 6 Bi. Through its 6 O, Fe shares faces with 4 Bi, edges with 3 Bi, and corners with 6 Fe (Fe–O–Fe 164°).", "Another structure of this formula, a measured one (COD 2102909) in space group R3c, lies 20 meV per atom below the crystal. That structure has a formation energy of −1.534 eV per atom and 12.5 Å³ per atom, and is listed with 10 atoms in its primitive cell. On its own mesh of k-points, that structure's gap is 2.6 eV in r²SCAN+U (a full calculation may find another magnetic order, and a gap that differs by about 1 eV).", "The relaxed crystal is itself among the listed phases, one from the Materials Project, and the Materials Project or the COD lists a sample in its space group.", "Occupations of the d shells' natural orbitals, out of 1 for each spin, with U = 2.5 eV on Fe: Fe, majority 1.00 × 3, 0.99 × 2 and minority 0.26 × 2, 0.10 × 3."]}, "run_times": {"relaxation_and_ground_state": ["r²SCAN+U single point, 10 runs: from 4 s (5 atoms, 128 k-points, light settings) to 19 s (20 atoms, 32 k-points, spin-polarised, light settings) on 4 vCPUs (Intel Xeon), summing to 2.0 min.", "r²SCAN+U relaxation, 2 runs (spin-polarised, 6 steps): 21 s (5 atoms, 128 k-points) and 34 s (10 atoms, 4×4×4 k-mesh) on 4 vCPUs (Intel Xeon).", "r²SCAN+U single point with band energies (10 atoms, 7×7×7 k-mesh, bands at 61 k-points, spin-polarised): 8 s on 16 vCPUs (Intel Xeon).", "r²SCAN+U single point with band energies, 2 runs (10 atoms, spin-polarised): 26 s (4×4×4 k-mesh, bands at 7 k-points) and 36 s (7×7×7 k-mesh, bands at 17 k-points) on 4 vCPUs (Intel Xeon).", "r²SCAN+U+SOC single point with band energies (10 atoms, 4×4×4 k-mesh, bands at 7 k-points): 89 s on 4 vCPUs (Intel Xeon).", "Together these used 24 vCPU-minutes."]}}